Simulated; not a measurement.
{"formula": "BaV2TeO8", "space_group": "P2_1/c", "property": "point defect", "of": {"defect": "Ba on Te's site"}, "method": {"name": "r²SCAN supercell at one k-point, searched from several starting structures in PBEsol, corrected for its size, and set against HSE06's band edges", "program": "VASP 6.6.1, with our DFT code for the band edges and the permittivity, and pydefect 0.10.1 for the correction"}, "notes": ["Charges from 0 to −2 were calculated, in a supercell of 96 atoms whose images lie 11.2 Å apart. There, at one mean-value k-point, away from Γ, VASP relaxed nine defect structures with PBEsol, and then, with r²SCAN, the best at each charge that the defect held. A relaxation stops, often at its first step in the second functional, once it is predicted to gain under 4 meV more in the first or 8 meV in the second, and that gain is counted. One that runs out of steps may have up to 50 meV left. The size correction (after Kumagai and Oba) uses a static permittivity of 8 to 21 by axis.", "This Ba has no valence electron left to give once the defect's charge is −2, so at 0 the further holes are on the host's atoms. Only the nearest neighbours are listed, so longer bonds may be left out.", "The remaining notes are on the crystal's structure and ground state.", "In our tests on thirteen oxides of pentavalent V, the gap in r²SCAN was from 13% narrower than the measured one to 30% wider, and more often wider."], "caution": "Some of these results are doubtful; see the notes after them.", "values": {"stable_charges": null, "transition_levels": null}, "structure": {"cell": {"a": 9.675, "b": 5.625, "c": 14.302, "beta": 111.8}, "sites": [["Ba", "4e", 0.2533, 0.1867, 0.161], ["V", "4e", 0.0185, 0.1508, 0.3649], ["V", "4e", 0.494, 0.1595, 0.4124], ["Te", "4e", 0.2161, 0.6666, 0.4079], ["O", "4e", 0.0674, 0.1277, 0.2662], ["O", "4e", 0.0749, 0.6202, 0.937], ["O", "4e", 0.1043, 0.0994, 0.941], ["O", "4e", 0.1638, 0.6712, 0.1733], ["O", "4e", 0.3457, 0.6126, 0.5439], ["O", "4e", 0.3626, 0.1372, 0.8595], ["O", "4e", 0.3737, 0.543, 0.9543], ["O", "4e", 0.487, -0.0103, 0.6807]], "relaxed_in": "r²SCAN", "starting_structure": "a measured one from the Crystallography Open Database"}, "ground_state": {"method": "r²SCAN", "program": "our DFT code", "energy_above_hull_meV_per_atom": 3, "magnetic_order": "none"}, "notes_on_the_results": {"notes": ["The band edges are HSE06's, by our DFT code, 3.9 eV apart. Aligned by the mean electrostatic potential, HSE06's valence-band top lies 0.50 eV below r²SCAN's, and its conduction-band bottom 0.56 eV above r²SCAN's, whose gap is 2.82 eV with the supercell's settings. These values leave out spin–orbit coupling, which hardly changes the ground state's gap. Unless it is said below, a deep level stays put while those edges move, so its depth changes by that edge's shift.", "The defect's levels aren't settled, since at a charge of 0 and −2 a run didn't finish or didn't settle.", "The study goes on without counting those runs of the defect, so none of the numbers below is settled. As the Fermi level rises through the gap, the defect's charge goes from 0 to −2. (0/−2) lies 1.51 eV above the valence-band top and 2.37 eV below the conduction-band bottom. It takes more than one electron at once (negative U), and there the charge −1 lies 0.25 eV higher with its hole self-trapped (and its self-interaction taken out).", "At a charge of −2, it has 8 O at 2.62 to 2.96 Å, where Te had 6 O at 1.91 to 2.95 Å, and lies 0.6 Å off the site. At a charge of 0, it has 9 O at 2.61 to 3.13 Å, where Te had 6 O at 1.91 to 2.95 Å, and lies 0.6 Å off the site, and 3 O atoms have moved 1.0 to 1.2 Å off their sites.", "Formation energy, not settled: 1.98 eV with the Fermi level in mid-gap (2.84 eV at the valence-band top and −1.90 eV at the conduction-band bottom), under the conditions of growth that favour the defect most, with chemical potentials, counted from the elements at 0 K, of −6.82 eV for Ba and −1.00 eV for Te, in equilibrium with solid BaV₂O₆ from the Materials Project, solid Ba₂V₄Te₃O₁₈ and solid Ba₂V₂TeO₁₀ (structure by analogy). Under the conditions that favour it least, it costs 0.34 eV more. Where the energy is below zero, the defect would form until it had moved the Fermi level. These energies put the crystal 3 meV per atom above its competing phases of other formulas, which is within the functional's error, so it is taken as level with them, which narrows the chemical potentials' range or fixes them.", "At a charge of −1 the defect can capture an electron from the conduction-band bottom, which frees 2.62 eV. Its luminescence isn't settled, since its levels aren't, so these numbers are only for information. The atoms then move, by 5.1 amu^½ Å in mass-weighted distance, and give 1.39 eV to phonons, so the emission peaks at 1.23 eV. Of that relaxation, 0.32 eV is the correction for the cell's size, mostly for the ions' polarisation beyond it. The motion and its forces are only those within the cell. By the forces that set off that motion, the phonons' mean energy is 55 meV, and so the Huang–Rhys factor is 25. That makes the band 0.65 eV wide at half its height in the cold, and 0.73 eV at 300 K. The two states' parabolas cross 0.27 eV up, which is the classical barrier to capture without light. Any error in HSE06's gap passes into these energies. This capture is at the level (−1/−2), 1.26 eV above the valence-band top and 2.62 eV below the conduction-band bottom. That isn't among the levels above, since the state at a charge of −1 misses being stable by 0.25 eV where it comes nearest. In that state the hole traps itself. It is shared by two O, which close from 2.62 to 2.30 Å and hold 52% and 37% of its orbital. Another bond of 2.16 Å, between one O and one Te, lengthens by 0.36 Å.", "At a charge of 0 and −2 at least one starting structure didn't settle, or rearranged the whole cell, and is left out. No run was made at a positive charge, since the search stops where PBEsol shows no level of the defect's own for more holes, so such a state isn't ruled out."], "on_the_method": {"known_error": "This sort of defect wasn't checked systematically, but donors' levels deeper than 0.1 eV were 0.4 eV from measured ones on average, and anion vacancies' 0.6 eV; formation energies were 0.5 eV off for Schottky and Frenkel pairs, nearly all in halides, and a like calculation of neutral oxygen vacancies was 0.8 eV off."}}, "run_times": {"this_property": ["Our DFT code, r²SCAN single point (48 atoms, 12 k-points): 24 s on 4 vCPUs (AMD EPYC).", "Our DFT code, HSE06 single point with band energies (48 atoms, 12 k-points, bands at 1 k-point): 4.2 min on 32 vCPUs (AMD EPYC).", "Our DFT code, r²SCAN single point with band energies (48 atoms, 30 k-points, bands at 4 k-points): 15 s on 16 vCPUs (AMD EPYC).", "Our DFT code, r²SCAN DFPT Γ-point phonons, permittivity and Born charges with their ground state (48 atoms, 24 k-points, further k-points of its own for the field's response): 4.9 min on 16 vCPUs (AMD EPYC).", "pydefect, finite-size charge corrections, 16 runs: 2 to 7 s each on 4 vCPUs (AMD EPYC), summing to 55 s.", "Its runs, timed or not, include those on the perfect crystal, and any on an element, but not those behind its hull of competing phases."]}}